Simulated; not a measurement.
{"formula": "Ag4AlF7", "space_group": "C2/m", "property": "large polarons", "method": {"name": "r²SCAN, by Fröhlich's model and Feynman's solution of it, from the band masses, the Born charges and the vibrations at Γ", "program": "dft", "known_error": "In our tests on six simple semiconductors and halides, the electrons' coupling lay within 20% of the value that follows from measurements in five (listed by Devreese, arXiv:cond-mat/0004497) and was half of it in CuCl (whose measured phonon we took from memory), and holes, edges of d or f bands and compounds of Pb, Bi or Po weren't tested."}, "notes": ["Masses are in electron masses, at the polar phonons' energy from each band edge, and α is the Fröhlich coupling. The model leaves out short-range forces, which can trap a carrier whatever its α.", "The remaining notes are on the crystal's structure and ground state.", "r²SCAN puts Cu's and Ag's filled d levels too high, so such a compound's gap is typically 1 to 2 eV too narrow, and can close."], "caution": "Some of these results are doubtful; see the notes after them.", "values": {"electron_frohlich_coupling": null, "electron_polaron_binding_meV": null, "electron_polaron_mass_m_e": null, "hole_frohlich_coupling": null, "hole_polaron_binding_meV": null, "hole_polaron_mass_m_e": null, "mean_longitudinal_polar_phonon_meV": null}, "structure": {"cell": {"a": 16.901, "b": 3.755, "c": 5.454, "beta": 104.97}, "sites": [["Ag", "4i", 0.3061, 0, 0.817], ["Ag", "4i", 0.4108, 0, 0.4538], ["Al", "2a", 0, 0, 0], ["F", "2b", 0, 0.5, 0], ["F", "4i", 0.0581, 0, 0.7716], ["F", "4i", 0.0933, 0, 0.2485], ["F", "4i", 0.274, 0, 0.2447]], "relaxed_in": "r²SCAN", "starting_structure": "a calculated one from the Alexandria database"}, "ground_state": {"method": "r²SCAN", "program": "dft", "energy_above_hull_meV_per_atom": 47, "magnetic_order": "none"}, "notes_on_the_results": {"notes": ["A vibration at Γ is too near zero to tell whether the crystal would distort. It lies at 14i cm⁻¹, and its kinetic energy is 75% Ag and 23% F.", "ε∞ is 3.02. What follows is for the undistorted crystal, and leaves out any vibration that stays imaginary with the long wave's own field. By the others, 1/ε∞ − 1/ε₀, as a mean over directions, is 0.248. The longitudinal polar modes that screen most lie between 4 and 80 meV. One mean stands for them only roughly. Of all this, only ε∞ counts as a value.", "Electrons, at Γ: the conductivity mass is 0.52, and α uses ⟨√m⟩² = 0.52. Summed over the polar modes, α is 4.52, and with a mean phonon of 26 meV the length √(ħ/2mω) is 16.7 Å. The polaron is bound by 126 meV, and its mass is 1.6. None of these numbers for the electrons counts as a value, since the crystal may distort.", "Holes, at Γ: the conductivity mass is 4.1, and α uses ⟨√m⟩² = 10. Summed over the polar modes, α is 21.26, and with a mean phonon of 25 meV the length √(ħ/2mω) is 3.8 Å. The polaron is bound by 1260 meV, and its mass is 110000. With the band's anisotropy, the coupling is taken to add to the polaron's mass as α = 34.55 would in a round band. By direction and band, the masses run from about 1.7 to 150 or more, so one mass stands for them only roughly. The polaron's binding and mass are unsure, since so strongly coupled a carrier may well trap itself and hop, which a large polaron's model doesn't describe. None of these numbers for the holes counts as a value, since the crystal may distort.", "With so narrow a calculated gap, ε∞ and a light band's mass can be far off, and the polarons' values with them."]}, "run_times": {"this_property": ["r²SCAN DFPT Γ-point phonons, permittivity and Born charges with their ground state (12 atoms, 128 k-points, further k-points of its own for the field's response): 3.9 min on 4 vCPUs (Intel Xeon 6975P-C).", "r²SCAN single point with band energies (12 atoms, 64 k-points, bands at 105 k-points): 5 s on 16 vCPUs (AMD EPYC).", "Together these used 17 vCPU-minutes."]}}